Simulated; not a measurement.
{"formula": "Sr2MgIr2", "space_group": "C2/c", "property": "orbital make-up of the electronic states", "method": {"name": "r²SCAN, with Löwdin's projections of the states", "program": "our DFT code", "known_error": "In our tests on 61 crystals, our DFT code and VASP agreed within 0.05 eV on a centre and 1 point on a share nine times in ten, but another choice of orbitals often changes a share by 10 to 60% of itself, and typically moves a centre by 0.1 eV, or by 0.3 for an early metal's d and 0.7 for a metal's p."}, "notes": ["Our DFT code projects the states on free atoms' orbitals, made orthogonal by Löwdin's method, and our own script averages over energy, so counts and shares are approximate.", "A shell's centre is the mean energy of the middle 80% of its filled states, over all its element's atoms, and its marks are the means around their 10% and 90% points. Its count includes its share of the bonds, so a formally empty shell has one too.", "Energies are from the Fermi level, and states are counted down to −12 eV. A shell may have gaps between its marks, so its centre is a mean and needn't be a level. Weight in a distant band can pull a mark far out, and the centre too.", "Densities of states are of both spins, and are converged to about 5%, except beside narrow peaks and in dips. Those at the Fermi level are averaged over about 0.1 eV, so beside a steep edge they take in its tail.", "The rest of the states lies in shells that aren't named, such as most elements' outer s, or in no orbital, as between the atoms. Most metals' empty p shells aren't projected on, so their neighbours' counts and shares take in part of that weight.", "The empty d shell of Sr is projected on for the shares, and not for the counts.", "The d shell of Sr is wide enough to take in part of the neighbours' states, so its weight at the Fermi level can be too high.", "These states are calculated without spin–orbit coupling, which would split Ir 5d."], "caution": "The crystal's structure or ground state is in some doubt; see the notes after the results.", "structure": {"cell": {"a": 10.104, "b": 6.019, "c": 8.182, "beta": 102.4}, "sites": [["Sr", "8f", 0.1489, 0.1388, 0.1471], ["Mg", "4e", 0, 0.5905, 0.25], ["Ir", "8f", 0.1419, 0.3507, 0.508]], "relaxed_in": "r²SCAN", "starting_structure": "a calculated one from the Alexandria database"}, "values": {"filled_shells": {"Ir 5d": {"electrons_per_atom": 8.6, "centre_eV": -1.97, "lower_mark_eV": -3.2, "upper_mark_eV": -0.7}}, "states_at_the_fermi_level_per_eV_per_atom": 0.54, "mean_states_per_eV_per_atom_in_ranges_from_the_fermi_level": {"−1.5 to 0 eV": 1.04, "−0.3 to 0 eV": 0.47, "0 to 0.3 eV": 0.61, "0 to 1.5 eV": 0.49}, "shares_at_the_fermi_level_percent": {"Ir 5d": 53, "Sr 4d": 23, "the rest": 23}, "states_at_the_fermi_level_per_eV_per_atom_of_its_element": {"Sr 4d": 0.31, "Ir 5d": 0.72}}, "ground_state": {"method": "r²SCAN", "program": "our DFT code", "energy_above_hull_meV_per_atom": 62, "magnetic_order": "ferromagnetic", "kind_of_order_is_decided_in_this_method": false}, "notes_on_the_results": {"notes": ["Within 1.5 eV of the Fermi level the density of states, per eV and atom and averaged over about 0.1 eV, is highest (2.28) at −1.35 eV. Within 1.5 eV of the Fermi level it is lowest (0.27) at +0.80 eV.", "The remaining notes are on the crystal's structure and ground state.", "Another structure of this formula, one from Alexandria in space group Immm, lies 15 meV per atom below the crystal.", "The magnetic order is undecided, since the lowest states are too close to rank with confidence. DFT often gives a metal weak moments that the real one lacks, so this one's may not be real."]}, "run_times": {"this_property": ["Our DFT code, r²SCAN single point with density of states, 2 runs (10 atoms, 245 k-points, 1,521-point k-mesh for the density of states, spin-polarised): 63 s to 2.7 min each on 16 vCPUs.", "Of these, the runs added for the analysis of the shells (methods run: r²SCAN) used 17 vCPU-minutes.", "Of these, the runs added for the analysis of the Fermi level (methods run: r²SCAN) used 43 vCPU-minutes.", "A calculation may also rest on runs that weren't added for it."]}}